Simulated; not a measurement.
{"formula": "Mn6OF11", "space_group": "C2", "property": "spontaneous polarisation and its reversal", "method": {"name": "r²SCAN+U (U = 1.7 eV on Mn), with a search for a non-polar structure from which the Berry phase could be followed, at 0 K", "program": "The DFT code, with our own scripts for that search", "known_error": "The error of these figures isn't known, since our tests against measurement counted no such run."}, "notes": ["References were sought only in the crystal's primitive cell. An antipolar order that needs a larger cell wasn't tried, and could lie far lower, even below the crystal.", "The search can miss a real ferroelectric, as in our tests it did NaNO₂, which reverses by turning its groups.", "The remaining notes are on the crystal's structure and ground state.", "In our tests on five chlorides and bromides, the gap in r²SCAN with a U was up to 1.5 eV too narrow. We have tested no fluoride, whose gap may be several eV too narrow.", "r²SCAN+U can choose the wrong magnetic order, or give one to a crystal that really has none."], "caution": "Some of these results are doubtful; see the notes after them.", "structure": {"cell": {"a": 9.533, "b": 6.738, "c": 7.644, "beta": 110.8}, "sites": [["Mn", "2a", 0, 0, 0], ["Mn", "2b", 0, 0.0251, 0.5], ["Mn", "4c", 0.1572, 0.536, 0.1573], ["Mn", "4c", 0.1682, 0.5298, 0.6674], ["O", "2a", 0, 0.7265, 0], ["F", "2a", 0, 0.3025, 0], ["F", "4c", 0.064, 0.5276, 0.3694], ["F", "4c", 0.0958, 0.0207, 0.2896], ["F", "4c", 0.1675, 0.2225, 0.6632], ["F", "4c", 0.1758, 0.8369, 0.6694], ["F", "4c", 0.226, 0.0179, 0.0326]], "relaxed_in": "r²SCAN+U (U = 1.7 eV on Mn)", "starting_structure": "a calculated one from the Alexandria database"}, "values": {"spontaneous_polarisation_μC_per_cm2": null, "switching_barrier_upper_bound_meV_per_atom": null, "polar_well_depth_upper_bound_meV_per_atom": null, "ideal_switching_field_upper_bound_MV_per_cm": null}, "ground_state": {"method": "r²SCAN+U", "program": "dft", "energy_above_hull_meV_per_atom": 27, "magnetic_order": "ferrimagnetic"}, "notes_on_the_results": {"notes": ["Those differ slightly, which adds to the error of any difference between the runs, and can by itself fail a check.", "This run failed a check, so its figures are only in these notes, as calculated, and aren't given as values. The non-polar structure that was found is so distant that, without a firm path to it, it says little of the polar well.", "No polarisation or barrier is given. The reference is a non-polar structure halfway to the reversed crystal, but a point on the way to it came out with no gap, or one under 0.15 eV, which in a magnet may be a failing of the calculation. Each atom is taken straight to a nearby place of its kind in the reversed copy, so routes on which a group turns far, and most on which layers slide, aren't tried.", "Relaxed with its symmetry held, the reference has space group P-1, and came out 117 meV per atom above the crystal.", "With its own axes and origin, it has a = 5.305 Å, b = 6.101 Å, c = 7.203 Å, alpha = 75.43°, beta = 88.77° and gamma = 68.55°, with Mn at 1a (0, 0, 0), Mn at 1b (0, 0, 0.5), Mn at 2i (0.322, 0.3154, 0.1617), Mn at 2i (0.3664, 0.3356, 0.7041), O at 1e (0.5, 0.5, 0), F at 1d (0.5, 0, 0), F at 2i (0.0215, 0.6617, 0.6578), F at 2i (0.0481, 0.323, 0.9355), F at 2i (0.2194, 0.9102, 0.2665), F at 2i (0.3066, 0.014, 0.6813) and F at 2i (0.424, 0.4101, 0.3879).", "This reference did relax, but we give no depth for the polar well where a calculation on its route failed or is in doubt.", "The search found only far references, which take a large shear, or a shift of over 1.2 Å for some atom or 0.56 Å as a root mean square. A real crystal may well not switch by so long a route.", "With a U this crystal's electrons have several states, which weren't searched again in the reference. That could therefore lie lower, so its energy, the well's depth and the field aren't given as values. Where a reference slides back into the crystal, it is relaxed again from a symmetric filling of the orbitals, which can leave it tens of meV per atom too high.", "The remaining notes are on the crystal's structure and ground state.", "Another structure of this formula, one from the Materials Project in space group P-1, lies 16 meV per atom below the crystal."]}, "run_times": {"this_property": ["r²SCAN+U relaxation, 2 runs (18 atoms, spin-polarised): 32 s (100 k-points, 2 steps) and 64 s (90 k-points, 17 steps) on 16 vCPUs (AMD EPYC).", "r²SCAN+U single point (18 atoms, 210 k-points, spin-polarised): 66 s on 16 vCPUs (AMD EPYC).", "r²SCAN+U single point with band energies, 2 runs (18 atoms, 210 k-points, spin-polarised): 51 s (bands at 44 k-points) and 1.7 min (bands at 323 k-points) on 16 vCPUs (AMD EPYC).", "r²SCAN+U single point with Berry-phase polarisation, 4 runs (18 atoms, 100 k-points, spin-polarised): 21 to 30 s each on 16 vCPUs (AMD EPYC), summing to 1.7 min.", "r²SCAN+U single point with Berry-phase polarisation, 4 runs (18 atoms, 100 k-points, spin-polarised): 69 s to 1.7 min each on 16 vCPUs (AMD EPYC), summing to 5.7 min.", "r²SCAN+U single point with Berry-phase polarisation, stopped by an error, 2 runs (18 atoms, 100 k-points, spin-polarised): 71 to 78 s each on 16 vCPUs (AMD EPYC).", "Together these used 4.0 vCPU-hours."]}}